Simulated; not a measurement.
{"formula": "Na2Mg(CO3)2", "space_group": "R-3", "property": "relaxed structure and ground state", "method": {"name": "r²SCAN+D3", "program": "dft", "in_general": "The crystal is relaxed with density functional theory in a plane-wave PAW code, using r²SCAN+D3, with spin. That is r²SCAN, a meta-GGA functional, with the D3(BJ) correction for dispersion forces. DFT starts from a learned potential's guess (PET-MAD or PET-OMat) where that lies near the starting structure, and from the starting structure too where the guess goes far. A few collinear magnetic orders are tried wherever a moment survives, and the relaxation keeps the starting symmetry unless such an order lowers it. All this is at 0 K, for perfectly ordered crystals, without zero-point energy, spin–orbit coupling or a Hubbard U. D3 adds an attraction between pairs of atoms, whose strength goes by their elements and their numbers of neighbours. It is used with Becke–Johnson damping and without its three-body term. D4 has one, but its pair terms differ too, since they depend on charges and have other fitted numbers. In the binding between layers, chains or molecules, that difference outweighed the triples in about half of 38 crystals that we compared. For some elements the pairs' strength can change abruptly with the number of neighbours, which put steps of up to 75 meV per atom in the energies of their measured crystals as we scaled the cells. Such steps turned up with Cr, Mn, Fe, Co, Ni, Ge, Mo, Tc, Ru, Pd, In, Sn, W, Re, Tl and Pb, though seldom with some of them."}, "values": {"volume_Å3_per_atom": 10.2, "density_g_per_cm3": 2.82, "formation_energy_eV_per_atom": -2.07, "band_gap_eV": 5.3, "least_direct_gap_eV": 5.42, "magnetic_order": "none"}, "structure": {"cell": {"a": 4.911, "c": 16.118}, "sites": [["Na", "6c", 0, 0, 0.1972], ["Mg", "3a", 0, 0, 0], ["C", "6c", 0, 0, 0.4098], ["O", "18f", 0.0429, 0.4492, 0.2555]], "relaxed_in": "r²SCAN+D3", "starting_structure": "a measured one from the Crystallography Open Database", "before_relaxation": {"space_group": "R-3", "cell": {"a": 4.942, "c": 16.406}, "sites": [["Na", "6c", 0, 0, 0.196], ["Mg", "3a", 0, 0, 0], ["C", "6c", 0, 0, 0.41], ["O", "18f", 0.0403, 0.4657, 0.2567]]}}, "measured": ["Measured at an unlisted temperature: a = 4.942 Å and c = 16.406 Å (American Mineralogist 58, 211, 1973; COD 9000298). The relaxed volume is 3.0% smaller. In the measured cell, the relaxed fractional coordinates put every atom within 0.10 Å of its measured place."], "notes_on_the_results": {"notes": ["Relaxed Na₂Mg(CO₃)₂: space group R-3, 11 atoms in the primitive cell, 10.20 Å³ per atom, 2.82 g/cm³", "Neighbours: Na has 6 O (3 at 2.31 and 3 at 2.53 Å) [3 more O at 2.97 Å]. Mg has 6 O at 2.06 Å [MgO₆ octahedron, angles 87 to 93°]. C has 3 O at 1.29 Å. O has 1 C at 1.29 Å, 1 Mg at 2.06 Å and 2 Na at 2.31 and 2.53 Å. The shortest Na–Na distance is 3.00 Å and Na–Mg 3.18 Å.", "Formation energy: −2.070 eV per atom, from bcc Na (space group Im-3m), hcp Mg (space group P6_3/mmc), graphite (space group P6_3/mmc) and O₂ molecules.", "Magnetism: no moments survive from a start with parallel spins.", "Band gap (r²SCAN+D3): 5.30 eV, indirect, from the zone-boundary point k = (0.5, 0, 0.5) to Γ. The least direct gap is 5.42 eV, at Γ. Here k is in the reciprocal axes of the conventional cell."]}, "run_times": {"this_calculation": ["r²SCAN+D3 single point, 2 runs (11 atoms): 10 s (98 k-points, spin-polarised) and 10 s (432 k-points) on 4 vCPUs (Intel Xeon).", "r²SCAN+D3 relaxation (11 atoms, 98 k-points, 7 steps): 9 s on 4 vCPUs (Intel Xeon).", "r²SCAN+D3 single point with band energies, 2 runs (11 atoms, 98 k-points): 7 s (bands at 31 k-points) and 11 s (bands at 139 k-points) on 4 vCPUs (Intel Xeon).", "s-dftd3, D3 dispersion energies at several volumes (11 atoms): 1 s on 4 vCPUs (AMD EPYC).", "Together these used 3.2 vCPU-minutes."]}}